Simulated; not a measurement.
{"formula": "C15H15F3N4O2", "space_group": "P-1", "property": "effective masses", "method": {"name": "r²SCAN+rVV10 without spin–orbit coupling or phonons, as the bare bands' conductivity masses, averaged over each edge's carriers at 300 K", "program": "The DFT code and BoltzTraP2 26.3.1"}, "notes": ["A carrier's mass is the harmonic mean over directions.", "The distance to the next band is the least at one k-point, among the states within 0.1 eV of the edge.", "Values are capped at 50 mₑ. A heavier mass is only rough, and the interpolation's noise can make it far too light.", "Coordinates of k are in the reciprocal axes of the conventional cell.", "The remaining notes are on the crystal's structure and ground state.", "In a crystal of molecules, the gap in r²SCAN+rVV10 was typically 35 to 45% narrower than by G₀W₀ in our tests."], "values": {"electron_mass_mₑ": 5.0, "electron_masses_by_direction_mₑ": {"at 3° from [011]": 1.9, "at 23° from a": 18, "at 21° from [1−11]": 46}, "electron_density_of_states_mass_mₑ": 6.9, "effective_density_of_conduction_states_at_300_K_per_cm3": 4.5e+20, "conduction_bottom_at": "Γ", "distance_to_the_next_conduction_band_eV": 0.08, "hole_mass_mₑ": 3.1, "hole_masses_by_direction_mₑ": {"at 17° from [011]": 1.4, "at 9° from [01−1]": 3.6, "normal to the bc plane": "over 50"}, "hole_density_of_states_mass_mₑ": 4.6, "effective_density_of_valence_states_at_300_K_per_cm3": 2.5e+20, "valence_top_at": "zone-boundary point k = (0, 0.5, 0.5)", "distance_to_the_next_valence_band_eV": 0.04}, "structure": {"cell": {"a": 8.174, "b": 9.232, "c": 10.57, "alpha": 84.19, "beta": 86.79, "gamma": 66.23}, "sites": [["C", "2i", 0.0228, 0.1372, 0.3916], ["C", "2i", 0.0314, 0.0332, 0.2977], ["C", "2i", 0.0617, 0.0846, 0.8412], ["C", "2i", 0.0871, 0.2689, 0.5356], ["C", "2i", 0.1238, 0.8483, 0.1565], ["C", "2i", 0.1764, 0.5692, 0.8716], ["C", "2i", 0.1635, 0.1525, 0.4501], ["C", "2i", 0.1766, 0.3267, 0.6174], ["C", "2i", 0.1893, 0.1183, 0.9151], ["C", "2i", 0.1826, 0.9223, 0.2431], ["C", "2i", 0.2192, 0.463, 0.7672], ["C", "2i", 0.3583, 0.2922, 0.6189], ["C", "2i", 0.3844, 0.3783, 0.7126], ["C", "2i", 0.3874, 0.262, 0.1699], ["C", "2i", 0.4164, 0.3389, 0.2859], ["H", "2i", 0.1152, 0.5269, 0.9536], ["H", "2i", 0.0395, 0.5238, 0.2721], ["H", "2i", 0.1149, 0.2142, 0.9743], ["H", "2i", 0.269, 0.0151, 0.978], ["H", "2i", 0.1914, 0.5952, 0.423], ["H", "2i", 0.0849, 0.6906, 0.8421], ["H", "2i", 0.206, 0.7564, 0.0972], ["H", "2i", 0.2995, 0.5724, 0.903], ["H", "2i", 0.2449, 0.9049, 0.7321], ["H", "2i", 0.2606, 0.7283, 0.5853], ["H", "2i", 0.3041, 0.0849, 0.4342], ["H", "2i", 0.281, 0.1537, 0.8535], ["H", "2i", 0.3188, 0.8998, 0.2634], ["H", "2i", 0.4579, 0.2177, 0.5557], ["H", "2i", 0.5091, 0.3808, 0.7382], ["O", "2i", 0.293, 0.4665, 0.3097], ["O", "2i", 0.4368, 0.7366, 0.6617], ["N", "2i", 0.0943, 0.4314, 0.7082], ["N", "2i", 0.0917, 0.6792, 0.4726], ["N", "2i", 0.1156, 0.9734, 0.7551], ["N", "2i", 0.1307, 0.7595, 0.5584], ["F", "2i", 0.2148, 0.3182, 0.1388], ["F", "2i", 0.4462, 0.1037, 0.1913], ["F", "2i", 0.522, 0.7076, 0.933]], "relaxed_in": "r²SCAN+rVV10", "starting_structure": "a measured one from the Crystallography Open Database"}, "ground_state": {"method": "r²SCAN+rVV10", "program": "dft", "energy_above_hull_meV_per_atom": 266, "magnetic_order": "none"}, "notes_on_the_results": {"notes": ["Holes, whose edge lies at the zone-boundary point k = (0, 0.5, 0.5): 1.45 mₑ at 17° from [011], 3.62 at 9° from [01−1] and 630 normal to the bc plane, with a harmonic mean of 3.11. Their density-of-states mass, with all bands and valleys, is 4.59 mₑ. At the edge's own wavevector, the next band lies 0.16 eV lower. Among the states within 0.1 eV of the edge, that vertical distance falls to about 0.04 eV.", "The remaining notes are on the crystal's structure and ground state.", "Its volume ends 5% smaller than in the measured structure from which it began. The calculation leaves out thermal and zero-point expansion."], "on_the_method": {"known_error": "We have no test on crystals of molecules or on bands as narrow as its electrons' and holes', whose masses depend strongly on the functional, and whose real carriers often hop as small polarons."}}, "run_times": {"this_property": ["r²SCAN+rVV10 single point with band energies, 5 runs (78 atoms, 18 k-points): from 48 s (bands at 42 k-points) to 1.9 min (bands at 270 k-points) on 16 vCPUs (Intel Xeon), summing to 7.0 min.", "BoltzTraP2, band interpolation and Boltzmann transport (78 atoms, 5 bands, 570 irreducible k-points): 4 s on 4 vCPUs (AMD EPYC).", "Together these used 1.9 vCPU-hours."]}}